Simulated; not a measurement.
{"formula": "Ho2O3", "space_group": "Ia-3", "property": "phonon spectrum", "method": {"name": "harmonic phonons by finite displacements in r²SCAN", "program": "Our DFT code for the forces and phonopy 4.13 for the interpolation, with our own scripts for the force constants and sums", "known_error": "In our tests of r²SCAN on insulators without moments, the highest optical frequency at Γ, without any longitudinal shift, was typically 1.3% from the measured one (91 crystals) and the entropy at 298 K 1.2% (62), with nine in ten within about 6 and 4%, but one soft polar mode was 30% too low."}, "notes": ["The force constants are from frozen waves at 3 distinct wavevectors, on a superlattice that is at least 18 Å across.", "The LO–TO splitting is from Born charges and ε∞ found by perturbation theory in our DFT code with r²SCAN.", "The optical frequencies at Γ are without the shift of the longitudinal modes.", "The sums over the modes are given whether or not the crystal survives to each temperature, and leave out anharmonicity and thermal expansion.", "The sums also lack the part of the 4f electrons that are held in the core.", "An instability between the calculated wavevectors could be missed, as could a weak one to a uniform strain.", "The Debye temperature is that of a Debye spectrum with the same mean frequency, and can lie far from the usual one, which rests on the sound waves.", "The dispersion's lines are in the reciprocal axes of the conventional cell, and run from Γ up to the wave that doubles the primitive cell. A point with * is interpolated, which is least sure for the lowest branches, and can make a real mode imaginary. At ζ = 0 the longitudinal modes have their shift for that direction. Only the lowest and the highest modes are listed, and … stands for the rest.", "Our tests of these vibrations against measurement had no crystal with a partly filled 4f shell in the core.", "The remaining notes are on the crystal's structure and ground state.", "Ho is calculated as trivalent, with its 4f electrons held in the core, so their moment and levels are left out. Its PAW file is pslibrary's, regenerated with an added f projector that was set by agreement with VASP.", "The gap in r²SCAN is usually too narrow, but the 4f levels that are left out, above all Pr's and Tb's, can really lie inside a wide gap, and make the real one narrower still."], "caution": "The crystal's structure or ground state is in some doubt; see the notes after the results.", "structure": {"cell": {"a": 10.526}, "sites": [["Ho", "8a", 0, 0, 0], ["Ho", "24d", 0.2827, 0, 0.25], ["O", "48e", 0.0984, 0.1411, 0.6297]], "relaxed_in": "r²SCAN", "starting_structure": "a measured one from the Crystallography Open Database"}, "values": {"has_imaginary_modes": false, "highest_frequency_cm-1": 615, "optical_frequencies_at_gamma_cm-1": [83, 90, 90, 90, 98, 98, 99, 99, 99, 103, 103, 103, 117, 117, 117, 121, 127, 127, 127, 134, 134, 134, 138, 138, 138, 147, 147, 147, 149, 149, 176, 179, 179, 179, 183, 183, 184, 184, 184, 185, 185, 185, 223, 223, 223, 285, 285, 285, 310, 316, 316, 316, 321, 321, 321, 328, 328, 328, 331, 331, 331, 338, 338, 357, 357, 357, 358, 358, 358, 359, 359, 365, 365, 365, 370, 388, 388, 388, 394, 394, 397, 397, 405, 405, 405, 416, 416, 416, 432, 443, 443, 443, 449, 466, 466, 466, 480, 480, 480, 494, 494, 494, 518, 538, 538, 538, 564, 564, 564, 578, 585, 585, 594, 594, 603, 603, 603], "highest_longitudinal_frequency_at_gamma_cm-1": 613, "frequencies_at_zone_boundary_cm-1": {"N": [55, 55, 67, 67, 81, 81, 93, 93, 94, 94, 100, 100, 105, 105, 108, 108, 119, 119, 120, 120, 123, 123, 126, 126, 131, 131, 134, 134, 143, 143, 148, 148, 162, 162, 172, 172, 177, 177, 192, 192, 196, 196, 204, 204, 205, 205, 210, 210, 287, 287, 299, 299, 306, 306, 308, 308, 314, 314, 325, 325, 329, 329, 333, 333, 342, 342, 351, 351, 356, 356, 364, 364, 368, 368, 381, 381, 384, 384, 386, 386, 396, 396, 399, 399, 405, 405, 413, 413, 416, 416, 420, 420, 446, 446, 464, 464, 473, 473, 477, 477, 488, 488, 489, 489, 527, 527, 540, 540, 559, 559, 572, 572, 582, 582, 587, 587, 604, 604, 611, 611], "H": [77, 77, 78, 78, 78, 85, 85, 85, 87, 92, 95, 95, 95, 95, 95, 108, 108, 108, 108, 108, 131, 131, 131, 136, 141, 141, 141, 150, 150, 150, 154, 154, 154, 159, 174, 174, 174, 179, 179, 179, 192, 192, 196, 196, 207, 213, 213, 213, 276, 283, 283, 293, 293, 293, 304, 304, 304, 321, 321, 321, 326, 326, 338, 338, 338, 343, 343, 350, 350, 350, 373, 373, 373, 376, 380, 380, 380, 381, 381, 392, 403, 403, 403, 405, 405, 405, 414, 414, 414, 426, 426, 426, 432, 435, 464, 464, 476, 476, 476, 486, 486, 486, 491, 491, 524, 524, 524, 569, 570, 570, 570, 576, 576, 576, 586, 586, 586, 615, 615, 615]}, "dispersion_cm-1": {"(ζ, 0, 0)": {"ζ = 0": [0, 0, 0, 83, 90, 90, 90, 98, 98, 99, 99, 99, 103, 103, 103, 117, 117, 117, 121, 127, 127, 128, 135, 135, 135, 138, 138, 138, 147, 147, 147, "…", 578, 585, 585, 594, 594, 603, 603, 603, 613], "ζ = 1/2*": [46, 46, 80, 81, 83, 88, 88, 88, 94, 94, 97, 98, 99, 103, 105, 107, "…", 593, 597, 607, 612, 613], "ζ = 1": [77, 77, 78, 78, 78, 85, 85, 85, 87, 92, 95, 95, 95, 95, 95, 108, 108, 108, 108, 108, 131, 131, 131, 136, 141, 141, 141, 150, 150, 150, 154, 154, 154, 159, 174, 174, 174, "…", 569, 570, 570, 570, 576, 576, 576, 586, 586, 586, 615, 615, 615]}, "(ζ, ζ, 0)": {"ζ = 0": [0, 0, 0, 83, 90, 90, 90, 98, 98, 99, 99, 99, 103, 103, 103, 117, 117, 117, 121, 127, 127, 128, 135, 135, 135, 138, 138, 138, 147, 147, 147, "…", 578, 585, 585, 594, 594, 603, 603, 603, 613], "ζ = 1/4*": [29, 33, 59, 76, 84, 86, 90, 94, 96, 97, 101, 102, 106, 107, 108, "…", 591, 603, 605, 607, 612], "ζ = 1/2": [55, 55, 67, 67, 81, 81, 93, 93, 94, 94, 100, 100, 105, 105, 108, 108, 119, 119, 120, 120, 123, 123, 126, 126, 131, 131, 134, 134, 143, 143, "…", 572, 572, 582, 582, 587, 587, 604, 604, 611, 611]}, "(ζ, ζ, ζ)": {"ζ = 0": [0, 0, 0, 83, 90, 90, 90, 98, 98, 99, 99, 99, 103, 103, 103, 117, 117, 117, 121, 127, 127, 128, 135, 135, 135, 138, 138, 138, 147, 147, 147, "…", 578, 585, 585, 594, 594, 603, 603, 603, 613], "ζ = 1/2*": [65, 65, 65, 65, 67, 67, 67, 67, 105, 105, 105, 105, 115, 115, 115, 115, 118, 118, 118, 118, 127, 127, 127, 127, 140, 140, 140, 140, 146, 146, 146, 146, 150, 150, 150, 150, 190, 190, 190, 190, 199, 199, 199, 199, 208, 208, 208, 208, 300, 300, 300, 300, 303, 303, 303, 303, 324, 324, 324, 324, "…", 489, 489, 489, 489, 534, 534, 534, 534, 566, 566, 566, 566, 584, 584, 584, 584, 607, 607, 607, 607], "ζ = 1": [77, 77, 78, 78, 78, 85, 85, 85, 87, 92, 95, 95, 95, 95, 95, 108, 108, 108, 108, 108, 131, 131, 131, 136, 141, 141, 141, 150, 150, 150, 154, 154, 154, 159, 174, 174, 174, "…", 569, 570, 570, 570, 576, 576, 576, 586, 586, 586, 615, 615, 615]}}, "density_of_states": {"bin_width_cm-1": 40, "percent_of_modes": [0, 4, 12, 12, 8, 4, 0, 8, 10, 11, 8, 6, 4, 4, 6, 3]}, "mean_frequency_cm-1": 309, "mean_frequency_by_element_cm-1": {"Ho": 148, "O": 417}, "debye_temperature_of_the_mean_frequency_K": 594, "widest_gap_cm-1": 53, "branch_groups": [{"branches": 48, "range_cm-1": [0, 223], "kinetic_energy_percent": {"Ho": 96}}, {"branches": 56, "range_cm-1": [276, 494], "kinetic_energy_percent": {"O": 97}}, {"branches": 16, "range_cm-1": [518, 615], "kinetic_energy_percent": {"O": 97}}], "zero_point_energy_meV_per_atom": 57.5, "vibrational_free_energy_meV_per_atom": {"50 K": 57, "100 K": 55, "200 K": 45, "298 K": 26, "600 K": -69, "1000 K": -253}, "vibrational_entropy_J_per_K_mol_atoms": {"50 K": 1.6, "100 K": 5.8, "200 K": 14.6, "298 K": 22.0, "600 K": 37.5, "1000 K": 49.8}, "isochoric_heat_capacity_J_per_K_mol_atoms": {"50 K": 3.7, "100 K": 8.9, "200 K": 16.5, "298 K": 20.2, "600 K": 23.6, "1000 K": 24.4}, "isochoric_specific_heat_at_298_K_J_per_g_K": 0.268, "mean_on_site_force_constant_N_per_m": {"Ho": 261, "O": 175}, "rms_displacement_along_one_axis_at_298_K_Å": {"Ho": 0.061, "O": 0.073}, "rms_displacement_along_one_axis_at_0_K_Å": {"Ho": 0.029, "O": 0.053}}, "measured": ["The measured heat capacity is 23 J/(K·mol of atoms), at 298 K (quoted by the CRC Handbook of Chemistry and Physics, 2000).", "The measured standard entropy is 31.28 J/(K·mol of atoms), at 298 K, from the low-temperature heat capacity (assessed by Konings et al., Journal of Physical and Chemical Reference Data, 2014).", "The measured highest Raman-active phonon that isn't an LO mode is 590 cm⁻¹, at room temperature, by Raman scattering, on a powder (Abrashev et al., Journal of Applied Physics, 2014).", "A measured heat capacity is at constant pressure, and so tends to lie above one at constant volume. It also includes any share of the spins and of the conduction electrons.", "A measured entropy includes any share of the spins and of the conduction electrons, and what expansion adds, which a value at a fixed volume leaves out.", "A measured frequency includes anharmonicity, which a harmonic one leaves out, and a mode that the measurement doesn't see can lie higher.", "Measured: Debye temperature 376.9 K (Mn2O3 type, polycrystal, 298 K, from elastic constants).", "Measured: heat capacity 115 J/(mol K), or 23 J/(K·mol of atoms) (298 K).", "Measured: heat capacity 120 J/(mol K) (298.15 K, evaluated compilation).", "Measured: heat capacity 115 J/(mol K) (298 K).", "Measured: standard entropy 158.2 J/(mol K), or 31.64 J/(K·mol of atoms) (298.15 K, evaluated compilation).", "Measured: standard entropy 158.2 J/(mol K), or 31.64 J/(K·mol of atoms) (cubic, 298 K).", "Measured: standard entropy 158.2 J/(mol K) (298.15 K, evaluated compilation)."], "ground_state": {"method": "r²SCAN", "program": "our DFT code", "energy_above_hull_meV_per_atom": 0, "magnetic_order_without_4f_moments": "none"}, "notes_on_the_results": {"notes": ["The zone's boundary is listed only where a wave doubles the cell. The softest mode there has 90% of its kinetic energy on Ho, and moves the atoms mostly across the wavevector. Ho moves furthest.", "The remaining notes are on the crystal's structure and ground state.", "Learned potentials relaxed some other structures of this formula and put them higher, and DFT didn't calculate them, so one may still be lower."]}, "run_times": {"this_property": ["Our DFT code, r²SCAN single point (40 atoms, 32 k-points): 28 s on 4 vCPUs (AMD EPYC).", "Our DFT code, r²SCAN single point, 48 runs: from 15 s (40 atoms, 32 k-points) to 56 s (80 atoms, 16 k-points) on 16 vCPUs, summing to 31 min.", "Our DFT code, r²SCAN DFPT permittivity and Born charges with their ground state (40 atoms, 3×3×3 k-mesh): 97 s on 16 vCPUs (AMD EPYC).", "phonopy, phonon spectrum and thermal properties from given force constants (40 atoms): 5 s on 4 vCPUs (AMD EPYC).", "phonopy, phonon density of states from given force constants (40 atoms): 3 s on 4 vCPUs (AMD EPYC).", "phonopy, phonon dispersion from given force constants (40 atoms): 2 s on 4 vCPUs (AMD EPYC).", "Together these used 8.6 vCPU-hours."]}}